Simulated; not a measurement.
{"formula": "TiNb4Ir5", "space_group": "P4/mmm", "property": "orbital make-up of the electronic states", "method": {"name": "r²SCAN, with Löwdin's projections of the states", "program": "our DFT code", "known_error": "In our tests on 61 crystals, our DFT code and VASP agreed within 0.05 eV on a centre and 1 point on a share nine times in ten, but another choice of orbitals often changes a share by 10 to 60% of itself, and typically moves a centre by 0.1 eV, or by 0.3 for an early metal's d and 0.7 for a metal's p."}, "notes": ["Our DFT code projects the states on free atoms' orbitals, made orthogonal by Löwdin's method, and our own script averages over energy, so counts and shares are approximate.", "A shell's centre is the mean energy of the middle 80% of its filled states, over all its element's atoms, and its marks are the means around their 10% and 90% points. Its count includes its share of the bonds, so a formally empty shell has one too.", "Energies are from the Fermi level, and states are counted down to −12 eV, or −17 for Ti 3d and Nb 4d. A shell may have gaps between its marks, so its centre is a mean and needn't be a level. Weight in a distant band can pull a mark far out, and the centre too.", "Densities of states are of both spins, and are converged to about 5%, except beside narrow peaks and in dips. Those at the Fermi level are averaged over about 0.1 eV, so beside a steep edge they take in its tail.", "The rest of the states lies in shells that aren't named, such as most elements' outer s, or in no orbital, as between the atoms. Most metals' empty p shells aren't projected on, so their neighbours' counts and shares take in part of that weight.", "These states are calculated without spin–orbit coupling, which would split Ir 5d."], "values": {"filled_shells": {"Ti 3d": {"electrons_per_atom": 2.8, "centre_eV": -3.21, "lower_mark_eV": -5.6, "upper_mark_eV": -0.7}, "Nb 4d": {"electrons_per_atom": 4.2, "centre_eV": -2.71, "lower_mark_eV": -5.4, "upper_mark_eV": -0.4}, "Ir 5d": {"electrons_per_atom": 7.9, "centre_eV": -3.37, "lower_mark_eV": -5.3, "upper_mark_eV": -1.3}}, "states_at_the_fermi_level_per_eV_per_atom": 0.7, "mean_states_per_eV_per_atom_in_ranges_from_the_fermi_level": {"−1.5 to 0 eV": 0.86, "−0.3 to 0 eV": 0.69, "0 to 0.3 eV": 0.73, "0 to 1.5 eV": 0.7}, "shares_at_the_fermi_level_percent": {"Nb 4d": 52, "Ir 5d": 26, "Ti 3d": 10, "the rest": 12}, "states_at_the_fermi_level_per_eV_per_atom_of_its_element": {"Ti 3d": 0.69, "Nb 4d": 0.91, "Ir 5d": 0.36}}, "structure": {"cell": {"a": 2.882, "c": 18.844}, "sites": [["Ti", "1a", 0, 0, 0], ["Nb", "2g", 0, 0, 0.1943], ["Nb", "2g", 0, 0, 0.398], ["Ir", "1d", 0.5, 0.5, 0.5], ["Ir", "2h", 0.5, 0.5, 0.0884], ["Ir", "2h", 0.5, 0.5, 0.2962]], "relaxed_in": "r²SCAN", "starting_structure": "a calculated one from the Alexandria database"}, "ground_state": {"method": "r²SCAN", "program": "our DFT code", "energy_above_hull_meV_per_atom": 5, "magnetic_order": "none"}, "notes_on_the_results": {"notes": ["Within 1.5 eV of the Fermi level the density of states, per eV and atom and averaged over about 0.1 eV, is highest (1.20) at the upper end of that range. Within 1.5 eV of the Fermi level it is lowest (0.50) at +1.00 eV."]}, "run_times": {"this_property": ["Our DFT code, r²SCAN single point with density of states (10 atoms, 432 k-points, 2,116-point k-mesh for the density of states): 20 s on 16 vCPUs (AMD EPYC)."]}}